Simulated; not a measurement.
{"formula": "Mg8Pt2Ag", "space_group": "Imm2", "property": "orbital make-up of the electronic states", "method": {"name": "r²SCAN, with Löwdin's projections of the states", "program": "our DFT code", "known_error": "In our tests on 61 crystals, our DFT code and VASP agreed within 0.05 eV on a centre and 1 point on a share nine times in ten, but another choice of orbitals often changes a share by 10 to 60% of itself, and typically moves a centre by 0.1 eV, or by 0.3 for an early metal's d and 0.7 for a metal's p."}, "notes": ["Our DFT code projects the states on free atoms' orbitals, made orthogonal by Löwdin's method, and our own script averages over energy, so counts and shares are approximate.", "A shell's centre is the mean energy of the middle 80% of its filled states, over all its element's atoms, and its marks are the means around their 10% and 90% points. Its count includes its share of the bonds, so a formally empty shell has one too.", "Energies are from the Fermi level, and states are counted down to −12 eV. A shell may have gaps between its marks, so its centre is a mean and needn't be a level. Weight in a distant band can pull a mark far out, and the centre too.", "Densities of states are of both spins, and are converged to about 5%, except beside narrow peaks and in dips. Those at the Fermi level are averaged over about 0.1 eV, so beside a steep edge they take in its tail.", "These states are calculated without spin–orbit coupling, which would split Pt 5d."], "caution": "Some of these results are doubtful; see the notes after them.", "values": {"filled_shells": {"Pt 5d": {"electrons_per_atom": 9.5, "centre_eV": -3.34, "lower_mark_eV": -4.0, "upper_mark_eV": -2.5}, "Ag 4d": {"electrons_per_atom": 9.9, "centre_eV": -5.59, "lower_mark_eV": -5.8, "upper_mark_eV": -5.2}}, "states_at_the_fermi_level_per_eV_per_atom": 0.35, "mean_states_per_eV_per_atom_in_ranges_from_the_fermi_level": {"−1.5 to 0 eV": 0.34, "−0.3 to 0 eV": 0.36, "0 to 0.3 eV": 0.33, "0 to 1.5 eV": 0.3}, "shares_at_the_fermi_level_percent": {"Pt 5d": 8, "Ag 4d": 1, "the rest": 92}, "states_at_the_fermi_level_per_eV_per_atom_of_its_element": {"Pt 5d": 0.15, "Ag 4d": 0.024}}, "structure": {"cell": {"a": 4.584, "b": 14.203, "c": 6.428}, "sites": [["Mg", "2a", 0, 0, 0], ["Mg", "2b", 0, 0.5, 0.2091], ["Mg", "4d", 0, 0.1667, 0.6597], ["Mg", "4d", 0, 0.2058, 0.1204], ["Mg", "4d", 0, 0.3914, 0.8119], ["Pt", "4d", 0, 0.3385, 0.4157], ["Ag", "2a", 0, 0, 0.4291]], "relaxed_in": "r²SCAN", "starting_structure": "a calculated one from the Alexandria database"}, "ground_state": {"method": "r²SCAN", "program": "our DFT code", "energy_above_hull_meV_per_atom": 53, "magnetic_order": "none"}, "notes_on_the_results": {"notes": ["Within 1.5 eV of the Fermi level the density of states, per eV and atom and averaged over about 0.1 eV, is highest (0.38) at −0.30 eV. Within 1.5 eV of the Fermi level it is lowest (0.25) at −1.40 eV.", "The rest of the states lies in shells that aren't named, such as most elements' outer s, or in no orbital, as between the atoms. At the Fermi level it is so large that the named shells are a poor description. Most metals' empty p shells aren't projected on, so their neighbours' counts and shares take in part of that weight."]}, "run_times": {"this_property": ["Our DFT code, r²SCAN single point with density of states (11 atoms, 8×8×8 k-mesh, 15×15×15 k-mesh for the density of states): 89 s on 16 vCPUs (Intel Xeon)."]}}